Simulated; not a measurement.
{"formula": "Cs3TlO2", "space_group": "Pmmn", "property": "orbital make-up of the electronic states", "method": {"name": "r²SCAN+rVV10, with Löwdin's projections of the states", "program": "our DFT code", "known_error": "In our tests on 61 crystals, our DFT code and VASP agreed within 0.05 eV on a centre and 1 point on a share nine times in ten, but another choice of orbitals often changes a share by 10 to 60% of itself, and typically moves a centre by 0.1 eV, or by 0.3 for an early metal's d and 0.7 for a metal's p."}, "notes": ["Our DFT code projects the states on free atoms' orbitals, made orthogonal by Löwdin's method, and our own script averages over energy, so counts and shares are approximate.", "A shell's centre is the mean energy of the middle 80% of its filled states, over all its element's atoms, and its marks are the means around their 10% and 90% points. Its count includes its share of the bonds, so a formally empty shell has one too.", "What a shell has below the lowest energy that is counted, as in the 2s bands of N, O and F, is left out, so its count can be short.", "Energies are from the valence-band top, and states are counted down to −12 eV, or −17 for Cs 5p and Tl 6s. A shell may have gaps between its marks, so its centre is a mean and needn't be a level. Weight in a distant band can pull a mark far out, and the centre too.", "The shares of the highest filled and the lowest empty state are means over any states that are degenerate with them. Those within 0.3 eV can differ, since a flatter band nearby can outweigh that state.", "The rest of the states lies in shells that aren't named, such as most elements' outer s, or in no orbital, as between the atoms. Most metals' empty p shells aren't projected on, so their neighbours' counts and shares take in part of that weight.", "The empty d shell of Cs isn't projected on, so the other atoms' shares take in part of that weight.", "These states are calculated without spin–orbit coupling, which would split Cs 5p and Tl 6p."], "caution": "The crystal's structure or ground state is in some doubt; see the notes after the results.", "structure": {"origin_choice": 2, "cell": {"a": 4.216, "b": 12.99, "c": 6.752}, "sites": [["Cs", "2a", 0.25, 0.25, 0.1143], ["Cs", "4e", 0.25, 0.5019, 0.7537], ["Tl", "2b", 0.25, 0.75, 0.3314], ["O", "4e", 0.25, 0.6254, 0.1072]], "relaxed_in": "r²SCAN+rVV10", "starting_structure": "a calculated one from the Alexandria database"}, "values": {"filled_shells": {"Cs 5p": {"electrons_per_atom": 5.9, "centre_eV": -8.51, "lower_mark_eV": -9.2, "upper_mark_eV": -8.0}, "Tl 6s": {"electrons_per_atom": 1.6, "centre_eV": -4.67, "lower_mark_eV": -7.2, "upper_mark_eV": -1.1}, "Tl 6p": {"electrons_per_atom": 1.2, "centre_eV": -1.45, "lower_mark_eV": -6.6, "upper_mark_eV": -0.3}, "O 2p": {"electrons_per_atom": 5.2, "centre_eV": -1.02, "lower_mark_eV": -3.2, "upper_mark_eV": -0.4}}, "shares_within_0.3_eV_of_the_valence_band_top_percent": {"O 2p": 67, "Tl 6p": 12, "Tl 6s": 12, "the rest": 9}, "shares_within_0.3_eV_of_the_conduction_band_bottom_percent": {"Tl 6p": 66, "O 2p": 19, "Tl 6s": 1, "the rest": 15}, "shares_of_the_highest_filled_state_percent": {"O 2p": 66, "Tl 6s": 14, "Tl 6p": 12, "the rest": 8}, "shares_of_the_lowest_empty_state_percent": {"Tl 6p": 62, "O 2p": 25, "the rest": 13}}, "ground_state": {"method": "r²SCAN+rVV10", "program": "our DFT code", "energy_above_hull_meV_per_atom": 0, "magnetic_order": "none"}, "notes_on_the_results": {"notes": ["The highest energy at which Cs 5p holds most of the states is −7.89 eV, and the next band begins 2.45 eV above that.", "The remaining notes are on the crystal's structure and ground state.", "The crystal's relaxation began in space group P-1 with 12 atoms in the primitive cell, and ended within 0.03 Å of the higher symmetry of space group Pmmn.", "An estimate puts this formula's other structure higher. It rests on a stored DFT result in our DFT code's r²SCAN, shifted by a fit to the scale of our DFT code's r²SCAN+rVV10. Only the shift depends on a structure that a learned potential relaxed.", "At its size, the gap in r²SCAN+rVV10 is typically 20 to 40% too narrow, by our tests, and can be under half the real one."]}, "run_times": {"this_property": ["Our DFT code, r²SCAN+rVV10 single point with density of states (12 atoms, 72 k-points, 520-point k-mesh for the density of states): 1.7 min on 16 vCPUs (Intel Xeon)."]}}